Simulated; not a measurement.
{"formula": "CaBi3O6", "space_group": "R-3", "property": "electric field gradients and quadrupole couplings", "method": {"name": "r²SCAN", "program": "dft", "known_error": "In our tests on 74 crystals, 83 quadrupole couplings of various elements lay typically 10% from the measured ones, and within 25% four times in five, though small ones can be far off."}, "notes": ["The gradients are for atoms at rest. Vzz is the tensor's principal value of largest size. A coupling is the size of eQVzz/h, for the isotope's tabulated quadrupole moment Q (Stone, IAEA, INDC(NDS)-0833, 2021, and for Bi arXiv:2503.19488). A site's number counts its element's sites in the structure's order. The gradients are calculated with harder PAW data than usual, which can change the gradients at elements other than Bi by about a tenth.", "Spin–orbit coupling is left out, which can move the gradients at and beside Bi. In our tests it moved some heavy elements' by next to nothing, and Bi's in Bi₂Se₃ by over half."], "caution": "Some of these results are doubtful; see the notes after them.", "structure": {"cell": {"a": 9.705, "c": 11.803}, "sites": [["Ca", "3a", 0, 0, 0], ["Ca", "3b", 0, 0, 0.5], ["Bi", "18f", 0.0282, 0.2637, 0.2153], ["O", "18f", -0.0282, 0.2011, 0.4008], ["O", "18f", 0.0395, 0.1889, 0.8619]], "relaxed_in": "r²SCAN", "starting_structure": "a calculated one from the Alexandria database"}, "values": {"sites": {"Ca1": {"Vzz_1e21_V_per_m2": -4.56, "asymmetry": 0.0, "isotope": "43Ca", "quadrupole_coupling_size_MHz": 4.5, "highest_NQR_line_MHz": 0.964}, "Ca2": {"Vzz_1e21_V_per_m2": 2.69, "asymmetry": 0.0, "isotope": "43Ca", "quadrupole_coupling_size_MHz": 2.65, "highest_NQR_line_MHz": 0.569}, "Bi": {"Vzz_1e21_V_per_m2": 25.5, "asymmetry": 0.31, "Vzz_axis": "at 60° to its shortest bond (to O)", "isotope": "209Bi", "quadrupole_coupling_size_MHz": 261, "highest_NQR_line_MHz": 43.1}, "O1": {"Vzz_1e21_V_per_m2": 9.98, "asymmetry": 0.06, "isotope": "17O", "quadrupole_coupling_size_MHz": 6.18, "highest_NQR_line_MHz": 1.85}, "O2": {"Vzz_1e21_V_per_m2": -5.5, "asymmetry": 0.99, "isotope": "17O", "quadrupole_coupling_size_MHz": 3.41, "highest_NQR_line_MHz": 0.903}}}, "ground_state": {"method": "r²SCAN", "program": "dft", "energy_above_hull_meV_per_atom": 93, "magnetic_order": "none"}, "notes_on_the_results": {"notes": ["By Löwdin's projections, Bi's p orbital along the axis of Vzz holds 0.52 electrons, and the two across it 0.58 each on average. These counts move charge from anions to cations, so they compare only between sites with like neighbours, and to about 0.03 electron. In our tests an imbalance of under 0.2 electron followed the gradient poorly.", "At Ca1, Ca2, O1 and O2, a coarser mesh of k-points may change the gradient by up to a quarter, or by 0.04 × 10²¹ V/m² where it is small.", "Where the asymmetry is near 1, Vzz's sign and axis say little.", "The remaining notes are on the crystal's structure and ground state.", "By the formula's charges, its Bi has a partly filled s shell, so in the real crystal those ions may split into two valences and open a gap. In our tests BaBiO₃, SrBiO₃ and BiO₂ were metals with one Bi site, but had gaps in lower forms with two."]}, "run_times": {"this_property": ["r²SCAN single point with electric field gradients, 2 runs (20 atoms, 800 eV cutoff): 22 s (250 k-points) and 51 s (648 k-points) on 16 vCPUs (AMD EPYC).", "r²SCAN single point (20 atoms, 250 k-points): 12 s on 16 vCPUs (AMD EPYC).", "Together these used 23 vCPU-minutes."]}}